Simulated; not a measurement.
{"formula": "C7H4Cu2N6", "space_group": "P2_12_12_1", "property": "Bader charges", "method": {"name": "r²SCAN+rVV10, with Bader's analysis of the density", "program": "our DFT code", "known_error": "In our tests on over 100 crystals, our DFT code's and VASP's mean charges of an element differed by 0.01 e in the median, and by about 0.3 e at most, in perchlorates, where our DFT code's match a calculation with all the electrons."}, "notes": ["Sites are numbered by element in the order of the structure's list, and are given only where an element's atoms differ by 0.05 e or more.", "A Bader charge is not an oxidation state: in a salt it's usually smaller, and in an alloy it also counts how the atoms share the space.", "Our own script averages the atoms' charges, and gives any maximum of the density on a bond between two like atoms of a non-metal or metalloid to those atoms.", "The remaining notes are on the crystal's structure and ground state.", "The gap in r²SCAN+rVV10 is typically 20 to 30% too narrow, by our tests."], "caution": "The crystal's structure or ground state is in some doubt; see the notes after the results.", "values": {"mean_charges_e": {"Cu": 0.73, "C": 0.41, "N": -0.78, "H": 0.09}, "charges_of_unlike_sites_e": {"Cu1": 0.78, "Cu2": 0.69, "C1": 0.0, "C2": 0.52, "C3": 1.01, "C4": 0.55, "C5": -0.01, "C6": 0.75, "C7": 0.01, "N1": -0.75, "N2": -0.79, "N3": -1.34, "N4": -0.09, "N5": -1.5, "N6": -0.22}, "mean_basin_volumes_Å3": {"Cu": 15.5, "C": 9.8, "N": 13.0, "H": 5.9}}, "structure": {"cell": {"a": 4.383, "b": 10.853, "c": 16.941}, "sites": [["Cu", "4a", 0.0308, 0.1314, 0.4648], ["Cu", "4a", 0.0381, 0.6953, 0.6793], ["C", "4a", 0.0493, 0.4829, 0.2854], ["C", "4a", 0.0494, 0.1398, 0.0922], ["C", "4a", 0.0784, 0.6388, 0.8604], ["C", "4a", 0.1473, 0.0816, 0.2203], ["C", "4a", 0.1493, 0.5425, 0.4186], ["C", "4a", 0.1438, 0.0778, 0.882], ["C", "4a", 0.2053, 0.4619, 0.3556], ["N", "4a", 0.0208, 0.2039, 0.7023], ["N", "4a", 0.0626, 0.1787, 0.5742], ["N", "4a", 0.1962, 0.1608, 0.1608], ["N", "4a", 0.2241, 0.2837, 0.6752], ["N", "4a", 0.2318, 1.0014, 0.416], ["N", "4a", 0.2504, 0.2691, 0.5987], ["H", "4a", 0.0771, 0.4236, 0.2343], ["H", "4a", 0.0952, 0.204, 0.0447], ["H", "4a", 0.2393, 0.4686, 0.9754], ["H", "4a", 0.2307, 0.9018, 0.7746]], "relaxed_in": "r²SCAN+rVV10", "starting_structure": "a measured one from the Crystallography Open Database"}, "ground_state": {"method": "r²SCAN+rVV10", "program": "our DFT code", "energy_above_hull_meV_per_atom": 278, "magnetic_order": "none"}, "notes_on_the_results": {"notes": ["The remaining notes are on the crystal's structure and ground state.", "Its volume ends 5% smaller than in the measured structure from which it began."]}, "run_times": {"this_property": ["Our DFT code, r²SCAN+rVV10 single point with Bader charges (76 atoms, 60 k-points): 50 s on 16 vCPUs (AMD EPYC)."]}}